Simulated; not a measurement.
{"formula": "YSc2Au4Zn", "space_group": "R-3m", "property": "optical response and colour of a metal", "method": {"name": "r²SCAN", "program": "dft", "known_error": "In our tests on 21 metals, its reflectance near 633 nm missed the measured one by 4 percentage points in the median, but by 19 to 28 in copper, TiN and AuAl₂, and in an earlier test by 38 in VN."}, "notes": ["The spectrum is that of independent particles, without local fields or spin–orbit coupling. The free electrons' damping isn't calculated, but taken as 0.1 eV. The transitions between bands are smeared by 0.1 eV, and their lifetimes, which would smooth peaks and dips, are left out.", "A reflectance is a flat surface's at normal incidence, and the colour is that of its mirror reflection in daylight. They and ε are means over polarisations. The film is free-standing and has that mean ε, and the sunlight is AM1.5G. The sphere is far smaller than the wavelength, and a value for a range is a mean over photon energy.", "r²SCAN puts the filled d bands of Au too high, so any transitions from them begin too low, in a true metal by some tenths of an eV.", "The lowest plasmon is taken as the first energy at which ε₁ rises through zero with an ε₂ under 2, or under 5 if that zero is sharp. The strongest peak of energy loss can lie far higher. Over 8 eV ε₁ often grazes zero, so the plasmon can be many eV wide, and another zero could have counted. Its energy hasn't been tested against measurement."], "values": {"unscreened_plasma_energy_of_free_electrons_eV": 3.5, "least_unscreened_plasma_energy_over_polarisations_eV": 3.31, "polarisation_of_plasmon_and_onset": "along c", "lowest_plasmon_eV": 11.94, "interband_onset_eV": null, "reflectance_percent": {"450 nm": 43, "550 nm": 57, "633 nm": 68, "650 nm": 69}, "permittivity_at_633_nm": {"ε1": -11, "ε2": 12}, "interband_ε2": {"0.5 eV": 84, "0.75 eV": 66, "1 eV": 54, "1.25 eV": 36, "1.5 eV": 27, "2 eV": 11, "3 eV": 8.5, "5 eV": 8.0}, "plasmonic_quality_−ε1/ε2_at_633_nm": 0.9, "colour_CIELAB": {"L*": 80, "a*": 4, "b*": 15, "C*": 15}, "sunlight_absorbed_by_an_opaque_piece_percent": 36, "daylight_through_a_10_nm_film_percent": 40, "width_of_hyperbolic_range_eV": 0.0, "absorption_of_a_small_sphere_in_water_um2_per_um3": {"400 to 700 nm": 26, "700 to 1350 nm": 4.0}, "mean_interband_ε2_from_800_to_2500_nm": 51}, "structure": {"cell": {"a": 4.681, "c": 24.827}, "sites": [["Y", "3a", 0, 0, 0], ["Sc", "6c", 0, 0, 0.2392], ["Au", "6c", 0, 0, 0.1228], ["Au", "6c", 0, 0, 0.3916], ["Zn", "3b", 0, 0, 0.5]], "relaxed_in": "r²SCAN", "starting_structure": "a calculated one from the Alexandria database"}, "ground_state": {"method": "r²SCAN", "program": "dft", "energy_above_hull_meV_per_atom": 78, "magnetic_order": "none"}, "notes_on_the_results": {"notes": ["The free electrons' plasma energy is 3.50 eV (3.3 across c and 3.9 along c). The plasmon is given for light polarised along c, where the crystal conducts best. That polarisation's ε₁ first rises through zero at 4.08 eV, but with an ε₂ of 4.7 that is too damped to count as a plasmon. With such a loss a zero counts only if its width is under a fifth of its energy, and this one's width is 1.04 eV. The lowest zero that is sharp, or has little loss, is the plasmon at 11.94 eV.", "Up to 8 eV, the mean ε₂ of the transitions between bands has local peaks of 9.3 at 4.8 eV and 8.9 at 6.3 eV. For light polarised along c, the ε₂ of the transitions between bands is already over 1 at 0.3 eV, the lowest energy that is looked at, so no onset is given. A clear window, in which it stays under 1 just above the plasmon, is looked for only where the plasmon lies under 5 eV.", "At 633 nm, depending on the polarisation, it reflects 66% across c and 71% along c, a contrast of 5 points.", "Between 0.5 and 5 eV, a small sphere of it in water absorbs with its most prominent peak at 3.87 eV, where its cross-section for each volume is 48 μm² per μm³ and ε is −1.7 + 5.6i for the polarisation that absorbs most. The sphere's plasmon needs ε₁ near −3.5 and a small ε₂.", "From 3.39 eV to 4.08 eV, ε₁ is negative for one polarisation and positive for another, and that is the widest of several such stretches. But to count as hyperbolic it has to be larger in size than ε₂ in both, and no such range is 0.05 eV wide. Within that stretch it comes nearest at 3.88 eV, where ε is 1.9 + 6.4i across c and −1.7 + 5.5i along c."]}, "run_times": {"this_property": ["r²SCAN single point with independent-particle optics (8 atoms, 400 k-points, 122 bands, k·p interpolation between the k-points): 67 s on 4 vCPUs (AMD EPYC)."]}}